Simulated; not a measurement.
{"formula": "Na2PtSe2", "space_group": "Cmc2_1", "property": "point defect", "of": {"defect": "Ca on Na's site", "site": ["Na", "4a", 0, 0.0618, 0]}, "method": {"name": "r²SCAN supercell at one k-point, searched from several starting structures in PBEsol, corrected for its size, and set against HSE06's band edges", "program": "VASP 6.6.1, with our DFT code for the band edges and the permittivity, and pydefect 0.10.1 for the correction"}, "notes": ["Charges from +1 to −1 were calculated, in a supercell of 50 atoms whose images lie 10.7 Å apart. There, at one mean-value k-point, away from Γ, VASP relaxed twelve defect structures with PBEsol, and then, with r²SCAN, the best at each charge that the defect held. A relaxation stops, often at its first step in the second functional, once it is predicted to gain under 4 meV more in the first or 8 meV in the second, and that gain is counted. One that runs out of steps may have up to 50 meV left. The size correction (after Kumagai and Oba) uses a static permittivity of 7.9 to 16.2 by axis. Of two sites it is on the one that is lowest at a charge of +1, by 0.01 eV in PBEsol. Its other charges were started only there, and on another site its levels may differ.", "This Ca has its usual valence at a charge of +1, so at −1 the last electrons may be trapped on the host's atoms beside it. Only the nearest neighbours are listed, so longer bonds may be left out.", "The remaining notes are on the crystal's structure and ground state.", "The gap in r²SCAN is typically 20 to 30% too narrow, by our tests."], "values": {"host_band_gap_eV": 1.83, "stable_charges": [1, -1], "transition_levels": [{"charges": "+1/-1", "above_valence_band_eV": 1.58, "below_conduction_band_eV": 0.24}], "formation_energy_with_fermi_level_at_valence_band_top_eV": {"+1": -0.12, "-1": 3.05}, "formation_energy_with_fermi_level_in_mid_gap_eV": 0.8, "growth_for_these_energies": {"favours_the_defect": "most", "chemical_potentials_from_elements_at_0_K_eV": {"Ca": -3.61, "Na": -1.38}, "in_equilibrium_with": ["elemental Pt", "solid CaSe from the Materials Project"]}}, "structure": {"cell": {"a": 3.709, "b": 10.748, "c": 11.309}, "sites": [["Na", "4a", 0, 0.0618, 0], ["Na", "4a", 0, 0.3253, 0.2287], ["Pt", "4a", 0, 0.3632, 0.882], ["Se", "4a", 0, 0.0511, 0.2611], ["Se", "4a", 0, 0.2225, 0.503]], "relaxed_in": "r²SCAN", "starting_structure": "a calculated one from the Materials Project"}, "ground_state": {"method": "r²SCAN", "program": "our DFT code", "energy_above_hull_meV_per_atom": 0, "magnetic_order": "none"}, "notes_on_the_results": {"notes": ["Aligned by the mean electrostatic potential, HSE06's valence-band top lies 0.44 eV below r²SCAN's, and its conduction-band bottom 0.26 eV above r²SCAN's, whose gap is 1.13 eV with the supercell's settings. These values leave out spin–orbit coupling, which narrows the ground state's gap by 0.02 eV. Unless it is said below, a deep level stays put while those edges move, so its depth changes by that edge's shift.", "The level (+1/−1) takes more than one electron at once (negative U), and there the charge 0 lies 0.18 eV higher by a hydrogen-like estimate.", "At a charge of +1, it has 5 Se at 2.91 to 3.01 Å and 3 Pt at 3.07 to 3.40 Å, where Na had 5 Se at 2.95 to 3.06 Å and 3 Pt at 3.13 to 3.50 Å. At a charge of −1, it has 5 Se at 2.88 to 3.15 Å and 2 Pt at 3.11 Å, where Na had 5 Se at 2.95 to 3.06 Å and 3 Pt at 3.13 to 3.50 Å (of which 1 Pt is now 4.74 Å away), and one Pt atom has moved 1.6 Å away from the defect's site.", "At a charge of −1 the extra electrons spread widely from each of the search's usual starting structures that settled in PBEsol, whose conduction band lies too low. So four distorted starting structures were relaxed again at a k-point where that band lies 0.21 eV higher. The lowest structure that kept those electrons localised was relaxed in r²SCAN at the usual k-point, and kept them there too.", "With the Fermi level less than 0.12 eV above the valence-band top its energy is below zero, so it would form until it had pushed the Fermi level back.", "The remaining notes are on the crystal's structure and ground state.", "An estimate puts this formula's other structure higher. It rests on a stored DFT result in our DFT code's r²SCAN+rVV10, shifted by a fit to the scale of our DFT code's r²SCAN. Only the shift depends on a structure that a learned potential relaxed."], "on_the_method": {"known_error": "Twenty donors' levels were 0.15 eV from measured ones on average, but the seven deeper than 0.1 eV were 0.4 off and the worst 1.4; formation energies were 0.5 eV off for Schottky and Frenkel pairs, nearly all in halides, and a like calculation of neutral oxygen vacancies was 0.8 eV off."}}, "run_times": {"this_property": ["Our DFT code, r²SCAN single point (10 atoms, 48 k-points): 9 s on 4 vCPUs (AMD EPYC).", "Our DFT code, HSE06 single point with band energies (10 atoms, 96 k-points, bands at 4 k-points): 2.0 min on 16 vCPUs (AMD EPYC).", "Our DFT code, r²SCAN single point with band energies (10 atoms, 96 k-points, bands at 4 k-points): 14 s on 4 vCPUs (AMD EPYC).", "Our DFT code, r²SCAN DFPT Γ-point phonons, permittivity and Born charges with their ground state (10 atoms, 80 k-points, further k-points of its own for the field's response): 51 s on 16 vCPUs (AMD EPYC).", "pydefect, finite-size charge corrections, 12 runs: 2 to 5 s each on 4 vCPUs, summing to 32 s.", "Its runs, timed or not, include those on the perfect crystal, and any on an element, but not those behind its hull of competing phases."]}}